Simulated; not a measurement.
{"formula": "BaLa5S8", "space_group": "I-4", "property": "optical response and colour of a metal", "method": {"name": "r²SCAN", "program": "dft", "known_error": "In our tests on 21 metals, its reflectance near 633 nm missed the measured one by 4 percentage points in the median, but by 19 to 28 in copper, TiN and AuAl₂, and in an earlier test by 38 in VN."}, "notes": ["The spectrum is that of independent particles, without local fields or spin–orbit coupling. The free electrons' damping isn't calculated, but taken as 0.1 eV. The transitions between bands are smeared by 0.1 eV, and their lifetimes, which would smooth peaks and dips, are left out.", "A reflectance is a flat surface's at normal incidence, and the colour is that of its mirror reflection in daylight. They and ε are means over polarisations. The film is free-standing and has that mean ε, and the sunlight is AM1.5G. The sphere is far smaller than the wavelength, and a value for a range is a mean over photon energy.", "r²SCAN misplaces the f levels of La, so the transitions from or to them are unreliable.", "The lowest plasmon is taken as the first energy at which ε₁ rises through zero with an ε₂ under 2, or under 5 if that zero is sharp. The strongest peak of energy loss can lie far higher. Over 8 eV ε₁ often grazes zero, so the plasmon can be many eV wide, and another zero could have counted. Its energy hasn't been tested against measurement."], "values": {"unscreened_plasma_energy_of_free_electrons_eV": 1.43, "least_unscreened_plasma_energy_over_polarisations_eV": 1.36, "polarisation_of_plasmon_and_onset": "along c", "lowest_plasmon_eV": 11.18, "interband_onset_eV": null, "reflectance_percent": {"450 nm": 25, "550 nm": 21, "633 nm": 19, "650 nm": 19}, "permittivity_at_633_nm": {"ε1": 6.3, "ε2": 0.88}, "interband_ε2": {"0.5 eV": 2.9, "0.75 eV": 2.6, "1 eV": 2.5, "1.25 eV": 1.4, "1.5 eV": 1.7, "2 eV": 0.84, "3 eV": 1.6, "5 eV": 8.5}, "colour_CIELAB": {"L*": 53, "a*": -1, "b*": -7, "C*": 7}, "sunlight_absorbed_by_an_opaque_piece_percent": 79, "daylight_through_a_10_nm_film_percent": 84, "width_of_hyperbolic_range_eV": 0.0, "absorption_of_a_small_sphere_in_water_um2_per_um3": {"400 to 700 nm": 1.6, "700 to 1350 nm": 3.6}, "mean_interband_ε2_from_800_to_2500_nm": 2.0}, "structure": {"cell": {"a": 8.878, "c": 8.812}, "sites": [["Ba", "2a", 0, 0, 0], ["La", "2c", 0, 0.5, 0.25], ["La", "8g", 0.1272, 0.2509, 0.6275], ["S", "8g", 0.0743, 0.1804, 0.3089], ["S", "8g", 0.0769, 0.3343, 0.9473]], "relaxed_in": "r²SCAN", "starting_structure": "a guess, made by putting other elements into another crystal's structure, and relaxing or resizing it with learned potentials"}, "ground_state": {"method": "r²SCAN", "program": "dft", "energy_above_hull_meV_per_atom": 27, "magnetic_order": "none"}, "notes_on_the_results": {"notes": ["The free electrons' plasma energy is 1.43 eV (1.4 across c and 1.6 along c). The plasmon is given for light polarised along c, where the crystal conducts best. That polarisation's ε₁ first rises through zero at 0.66 eV, but with an ε₂ of 2.7 that is too damped to count as a plasmon. With such a loss a zero counts only if its width is under a fifth of its energy, and this one's width is 0.19 eV, which depends on the assumed damping. The lowest zero that is sharp, or has little loss, is the plasmon at 11.18 eV. By axis, the lowest plasmons are: 0.65 eV across c and none under 8 eV (a zero at 0.66 eV is too damped) along c.", "Up to 8 eV, the mean ε₂ of the transitions between bands has local peaks of 2.9 at 0.9 eV, 0.86 at 2.5 eV and 9.5 at 4.5 eV. For light polarised along c, the ε₂ of the transitions between bands is already over 1 at 0.3 eV, the lowest energy that is looked at, so no onset is given. But it falls under 1 higher up. Counting only energies below 5 eV, it stays there longest from 1.72 eV, and that stretch ends at 2.41 eV. A clear window, in which it stays under 1 just above the plasmon, is looked for only where the plasmon lies under 5 eV.", "Between 0.5 and 5 eV, a small sphere of it in water absorbs with its most prominent peak at 0.58 eV, where its cross-section for each volume is 24 μm² per μm³ and ε is −3.1 + 2.4i for the polarisation that absorbs most. By 5 eV that cross-section has risen further, to 31. The sphere's plasmon needs ε₁ near −3.5 and a small ε₂.", "From 6.76 eV to 6.99 eV, ε₁ is negative for one polarisation and positive for another. But to count as hyperbolic it has to be larger in size than ε₂ in both, and no such range is 0.05 eV wide. Within that stretch it comes nearest at 6.92 eV, where ε is −0.42 + 7.5i across c and 0.12 + 7.8i along c.", "The remaining notes are on the crystal's structure and ground state.", "The ground state's Fermi level lies about 0.4 eV above a gap of about 2.4 eV, with 1 electron between them for every 14 atoms."]}, "run_times": {"this_property": ["r²SCAN single point with independent-particle optics (14 atoms, 192 k-points, 223 bands, k·p interpolation between the k-points): 3.4 min on 4 vCPUs (AMD EPYC)."]}}